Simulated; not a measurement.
{"formula": "PtO(PO4)", "space_group": "C2/c", "property": "magnetic ground state among collinear orders", "method": {"name": "r²SCAN", "program": "dft", "known_error": "On oxides and halides that come out as metals without a U in our tests, it told rightly whether a magnet has a net moment or is an antiferromagnet in 25 of 44, and gave moments to 32 of 38 that have no magnetic order. Its competing phases and elements may have used any of our builds. Put on one zero, their energies agreed within 0.13 meV per atom in nine of ten, but about one magnetic run in fifty ended in another state."}, "notes": ["The values leave out spin–orbit coupling."], "structure": {"cell": {"a": 7.186, "b": 7.204, "c": 7.126, "beta": 119.67}, "sites": [["Pt", "4a", 0, 0, 0], ["P", "4e", 0, 0.3814, 0.25], ["O", "4e", 0, 0.9014, 0.25], ["O", "8f", 0.0173, 0.2665, 0.439], ["O", "8f", 0.1871, 0.479, 0.8341]], "relaxed_in": "r²SCAN", "starting_structure": "a calculated one from the Alexandria database"}, "values": {"magnetic_order": "none", "kind_of_order_is_decided_in_this_method": true, "net_moment_μB_per_formula_unit": 0.0}, "ground_state": {"method": "r²SCAN", "program": "dft", "energy_above_hull_meV_per_atom": 108}, "notes_on_the_results": {"notes": ["No lower state came from starting with parallel or opposed spins.", "Spin–orbit coupling takes the ground state's density of states at the Fermi level from 0.22 to 0.12 per eV per atom."]}}